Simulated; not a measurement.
{"material": "amorphous B₆₀N₃₃H₇ at 2.142 g/cm³", "family": "covalent amorphous films", "design": {"base": "B", "second": "H", "second_percent": 7, "third": "N", "third_percent": 33, "fourth": null, "fourth_percent": 0, "packing": 69}, "nominal_atomic_percent": {"B": 60.0, "H": 7.0, "N": 33.0}, "method": "One cell of this glass, which learned potentials quenched from the melt and DFT then relaxed. One cell's values scatter about the glass's. Springs hindered gas molecules from forming while it was hot, and where there is Si they also hinder any O from bonding to C or H. The density is an input. So fast a quench leaves far more dangling bonds than a real film has, and the composition may really crystallise or unmix. VASP then calculated the cells in r²SCAN+rVV10 at one k-point, without spin. A cell counts as relaxed if no force is over 0.15 eV/Å. A learned potential proposes how the ions follow a strain or a field, and directions in which it slides are pinned. That can leave one cell's modulus a fifth too high. The moduli are Voigt's averages, an upper bound. Neighbours are counted within 0.4 Å of the sum of their covalent radii but not across four-membered rings, and their means are over the atoms other than hydrogen. The mean bond length averages each kind of bond's median, and leaves out bonds to hydrogen. The formation energy is from the elements' crystals and molecules, whose runs had their own cutoff and k-meshes, with no correction. The electrons' responses are plain r²SCAN's. The spectrum is of independent electrons on a finer mesh, with the empty bands raised by HSE06's shift. The index is at 633 nm, from ε∞ in a finite field, with that spectrum's dispersion. A defect's absorption can pull a cell's index below √ε∞.", "check_against_measurements": {"summary": "Against measurements on deposited films, at their measured densities, this method's mean error, and its root-mean-square error in a change, were: Young's modulus 15% high and 31% (9 cases, and 4 with no value); index 31% high and 76% (10 cases, and 7 with no value); dielectric constant κ 4% low and 23% (13 cases, and 1 with no value). Over amorphous materials of all sorts, they were 1% high and 2% for 50 bond lengths, and 1% high and 13% for 53 coordination numbers. The index did no better than predicting no change. No formation energy or thermal conductivity was compared.", "properties": {"Young's modulus": {"bar": "missed, with an error in a change of 31%, against a bar of 22% and 143% for predicting no change", "least_change_taken_as_resolved": "37%"}, "dielectric constant κ": {"bar": "missed, with an error in a change of 23%, against a bar of 15% and 40% for predicting no change", "least_change_taken_as_resolved": "27%"}, "mean bond length": {"bar": "missed, with an error in a change of 2.7% among films, against a bar of 2% and 22% for predicting no change", "least_change_taken_as_resolved": "4%"}, "mean coordination number": {"bar": "missed, with an error in a change of 13% (15% among films), against a bar of 10% and 69% for predicting no change", "least_change_taken_as_resolved": "17%"}}, "failed": {"refractive index": "an error in a change of 76%, against a bar of 3.5% and 18% for predicting no change"}}, "atoms_in_the_cell": {"B": 64, "H": 7, "N": 35}, "density_g_per_cm3": 2.142, "youngs_modulus_gpa": 173.05, "mean_coordination": 3.747, "mean_bond_length_angstrom": 1.597, "formation_energy_ev_per_atom": -0.544, "pressure_gpa": 1.755, "bulk_modulus_gpa": 128.048, "shear_modulus_gpa": 67.876, "failures": [], "structure_from_the_learned_potential": {"cubic_cell_side_angstrom": 9.732, "positions_angstrom": {"B": [[1.105, 8.491, 1.925], [9.061, 1.619, 5.229], [7.742, 5.305, 7.842], [0.655, 3.945, 2.799], [1.399, 5.564, 6.445], [4.709, 8.027, 8.919], [1.554, 7.776, 9.654], [4.548, 6.261, 1.236], [9.071, 5.788, 0.061], [5.061, 1.433, 6.942], [6.756, 1.482, 8.827], [1.75, 6.863, 1.614], [5.993, 0.273, 2.115], [0.267, 7.162, 5.973], [1.281, 5.984, 0.155], [5.153, 8.553, 3.778], [3.236, 4.506, 5.201], [8.854, 5.926, 1.831], [3.831, 3.005, 8.6], [7.244, 1.875, 3.629], [2.365, 6.81, 4.457], [0.626, 7.307, 4.425], [0.488, 8.709, 3.5], [1.516, 0.714, 9.625], [8.166, 7.183, 0.869], [3.018, 8.007, 8.408], [6.697, 3.332, 7.157], [0.373, 6.907, 8.655], [5.212, 2.397, 2.629], [3.422, 8.234, 3.681], [1.238, 3.12, 6.116], [8.835, 3.784, 3.798], [2.365, 9.022, 6.151], [0.728, 5.378, 1.803], [5.396, 3.12, 4.993], [9.043, 9.356, 4.336], [2.766, 0.858, 8.107], [4.689, 7.965, 1.023], [3.31, 3.206, 6.87], [5.813, 9.087, 8.025], [0.289, 1.213, 7.415], [2.93, 8.149, 1.965], [8.88, 4.07, 1.967], [0.587, 9.324, 0.589], [7.842, 5.761, 3.148], [6.862, 7.59, 1.922], [1.934, 8.54, 4.662], [7.967, 9.596, 6.714], [2.158, 9.345, 3.096], [7.853, 1.616, 1.292], [8.693, 0.082, 9.158], [4.605, 4.679, 3.207], [8.376, 7.223, 8.936], [3.415, 8.807, 0.187], [0.346, 6.98, 2.694], [6.232, 7.316, 4.294], [4.477, 3.94, 0.884], [7.927, 3.51, 9.442], [4.038, 5.5, 8.595], [7.296, 5.315, 5.479], [4.021, 1.454, 0.712], [3.1, 6.71, 2.903], [6.952, 7.363, 6.75], [9.316, 8.294, 9.606]], "H": [[1.988, 5.215, 9.321], [0.511, 4.263, 4.025], [1.238, 2.905, 2.752], [2.326, 0.782, 2.976], [4.748, 0.636, 6.095], [5.393, 9.685, 4.106], [9.648, 4.304, 7.233]], "N": [[7.326, 0.966, 2.486], [0.674, 6.706, 7.157], [2.497, 5.71, 5.472], [0.404, 1.9, 6.147], [8.421, 0.219, 5.345], [7.661, 0.825, 0.069], [3.921, 6.872, 8.199], [7.045, 2.842, 8.506], [7.334, 4.539, 6.709], [6.785, 8.786, 6.988], [3.765, 4.222, 7.862], [6.914, 6.828, 3.128], [4.524, 5.228, 0.246], [3.11, 0.533, 9.721], [4.946, 1.239, 1.804], [7.575, 6.706, 7.841], [0.763, 4.316, 6.678], [7.973, 4.913, 4.27], [8.478, 2.421, 4.258], [5.929, 2.337, 3.905], [5.736, 2.673, 6.35], [2.737, 9.187, 7.402], [2.62, 3.238, 5.635], [4.898, 3.699, 2.222], [8.25, 3.051, 1.071], [3.961, 2.799, 0.225], [1.35, 1.362, 8.394], [6.691, 6.665, 5.528], [8.88, 0.368, 7.7], [5.741, 8.591, 1.995], [4.565, 4.294, 4.613], [8.41, 4.752, 8.995], [5.748, 0.805, 8.159], [3.652, 1.95, 7.589], [4.243, 5.901, 2.61]]}}, "structure_relaxed_by_dft": {"cubic_cell_side_angstrom": 9.732, "positions_angstrom": {"B": [[1.176, 8.357, 1.878], [9.055, 1.627, 5.211], [7.795, 5.314, 7.85], [0.602, 3.849, 2.827], [1.451, 5.576, 6.527], [4.793, 8.073, 8.956], [1.697, 7.777, 0.205], [4.588, 6.247, 1.225], [9.158, 5.819, 0.074], [5.054, 1.461, 6.939], [6.702, 1.581, 8.832], [1.802, 6.743, 1.684], [6.013, 0.265, 1.991], [0.245, 7.159, 6.008], [1.324, 6.024, 0.144], [5.011, 8.484, 4.152], [3.244, 4.515, 5.217], [8.873, 5.932, 1.87], [3.794, 3.005, 8.623], [7.196, 1.822, 3.63], [2.329, 6.794, 4.498], [0.574, 7.307, 4.428], [0.494, 8.71, 3.449], [1.507, 0.663, 9.625], [8.23, 7.227, 0.937], [3.334, 8.06, 8.142], [6.658, 3.382, 7.181], [0.392, 7.032, 8.733], [5.191, 2.355, 2.609], [3.386, 8.158, 3.772], [1.247, 3.138, 6.128], [8.731, 3.771, 3.823], [2.297, 9.06, 6.085], [0.696, 5.294, 1.72], [5.388, 3.095, 4.981], [9.018, 9.387, 4.238], [2.746, 0.858, 8.091], [4.739, 7.933, 0.971], [3.349, 3.201, 6.866], [5.833, 9.125, 8.028], [0.248, 1.227, 7.407], [3.024, 8.099, 1.951], [8.907, 4.106, 1.927], [0.598, 9.224, 0.592], [7.845, 5.848, 3.188], [6.912, 7.65, 1.934], [1.895, 8.548, 4.607], [7.917, 9.625, 6.645], [2.181, 9.279, 3.02], [7.846, 1.65, 1.286], [8.493, 0.068, 9.04], [4.634, 4.646, 3.201], [8.405, 7.257, 8.915], [3.37, 8.706, 0.106], [0.398, 6.872, 2.745], [6.197, 7.314, 4.364], [4.464, 3.926, 0.877], [7.896, 3.579, 9.456], [4.121, 5.489, 8.557], [7.262, 5.295, 5.493], [3.979, 1.429, 0.69], [3.124, 6.657, 2.912], [6.933, 7.353, 6.776], [9.075, 8.421, 9.673]], "H": [[2.021, 5.296, 9.255], [0.712, 4.379, 3.933], [1.07, 2.752, 2.728], [2.34, 0.719, 2.912], [4.725, 0.679, 6.088], [5.282, 9.633, 4.333], [9.71, 4.315, 7.343]], "N": [[7.324, 0.974, 2.455], [0.729, 6.801, 7.203], [2.509, 5.732, 5.518], [0.391, 1.926, 6.136], [8.403, 0.221, 5.278], [7.631, 0.93, 0.04], [4.052, 6.838, 8.073], [6.934, 2.965, 8.57], [7.373, 4.541, 6.724], [6.768, 8.78, 6.962], [3.789, 4.212, 7.855], [6.916, 6.915, 3.171], [4.556, 5.215, 0.228], [3.087, 0.481, 9.685], [4.923, 1.215, 1.768], [7.591, 6.706, 7.861], [0.81, 4.331, 6.763], [7.915, 4.887, 4.246], [8.428, 2.421, 4.258], [5.882, 2.272, 3.905], [5.732, 2.7, 6.349], [2.761, 9.201, 7.317], [2.629, 3.235, 5.639], [4.933, 3.674, 2.204], [8.239, 3.104, 1.092], [3.862, 2.798, 0.252], [1.314, 1.303, 8.385], [6.69, 6.634, 5.562], [8.791, 0.429, 7.64], [5.841, 8.629, 1.79], [4.56, 4.278, 4.609], [8.5, 4.767, 8.995], [5.764, 0.846, 8.131], [3.633, 1.954, 7.604], [4.254, 5.86, 2.614]]}}, "run_times": ["melt and quenches on learned NEPs in LAMMPS, and an anneal on PET-MAD-S 1.6, 6 runs (106 atoms): 5,815 to 6,552 s each on 4 vCPUs (AMD EPYC).", "r²SCAN+rVV10 relaxation in VASP, 5 runs (106 atoms): 503 to 1,187 s each on 16 vCPUs (AMD EPYC).", "r²SCAN response to a field in VASP, 3 runs (106 atoms): 731 to 1,023 s each on 16 vCPUs (AMD EPYC).", "r²SCAN+rVV10 force constants in VASP, 3 runs (106 atoms): 444 to 1,522 s each on 16 vCPUs (AMD EPYC, Intel Xeon).", "r²SCAN+rVV10 elastic constants in VASP, 5 runs (106 atoms): 809 to 1,852 s each on 16 vCPUs (AMD EPYC).", "HSE06 levels in VASP, 3 runs (106 atoms): 63 to 101 s each on 16 vCPUs (AMD EPYC).", "r²SCAN optical spectrum in VASP, 3 runs (106 atoms): 161 to 199 s each on 16 vCPUs (AMD EPYC, Intel Xeon)."]}